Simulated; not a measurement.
{"formula": "V2Pd3", "space_group": "I4/mmm", "property": "optical response and colour of a metal", "method": {"name": "r²SCAN", "program": "dft", "known_error": "In our tests on 21 metals, its reflectance near 633 nm missed the measured one by 4 percentage points in the median, but by 19 to 28 in copper, TiN and AuAl₂, and in an earlier test by 38 in VN."}, "notes": ["The spectrum is that of independent particles, without local fields or spin–orbit coupling. The free electrons' damping isn't calculated, but taken as 0.1 eV. The transitions between bands are smeared by 0.1 eV, and their lifetimes, which would smooth peaks and dips, are left out.", "A reflectance is a flat surface's at normal incidence, and the colour is that of its mirror reflection in daylight. They and ε are means over polarisations. The film is free-standing and has that mean ε, and the sunlight is AM1.5G. The sphere is far smaller than the wavelength, and a value for a range is a mean over photon energy.", "These are the figures of the magnetic order that is given, and can change much with that order. The plasma energy and colour can be far off if the moments are false. Its magnetic order, with its orbitals, has less symmetry than the structure, and so adds to any difference between polarisations. Domains, or warmth, would average that part out.", "The lowest plasmon is taken as the first energy at which ε₁ rises through zero with an ε₂ under 2, or under 5 if that zero is sharp. The strongest peak of energy loss can lie far higher. Over 8 eV ε₁ often grazes zero, so the plasmon can be many eV wide, and another zero could have counted. Its energy hasn't been tested against measurement.", "The remaining notes are on the crystal's structure and ground state.", "r²SCAN can give a metal moments that are too large, or that the real one lacks, and can choose the wrong order.", "r²SCAN's large moments on V made several metals' volumes over 5% too large in our tests."], "caution": "The crystal's structure or ground state is in some doubt; see the notes after the results.", "values": {"unscreened_plasma_energy_of_free_electrons_eV": 3.68, "polarisation_of_plasmon_and_onset": "across c", "lowest_plasmon_eV": 9.87, "interband_onset_eV": null, "reflectance_percent": {"450 nm": 58, "550 nm": 59, "633 nm": 60, "650 nm": 60}, "permittivity_at_633_nm": {"ε1": -4.6, "ε2": 24}, "interband_ε2": {"0.5 eV": 93, "0.75 eV": 73, "1 eV": 52, "1.25 eV": 40, "1.5 eV": 32, "2 eV": 23, "3 eV": 19, "5 eV": 8.0}, "plasmonic_quality_−ε1/ε2_at_633_nm": 0.19, "colour_CIELAB": {"L*": 81, "a*": 1, "b*": 1, "C*": 2}, "sunlight_absorbed_by_an_opaque_piece_percent": 35, "daylight_through_a_10_nm_film_percent": 20, "width_of_hyperbolic_range_eV": null, "absorption_of_a_small_sphere_in_water_um2_per_um3": {"400 to 700 nm": 12, "700 to 1350 nm": 4.0}, "mean_interband_ε2_from_800_to_2500_nm": 55}, "structure": {"cell": {"a": 2.751, "c": 19.212}, "sites": [["V", "4e", 0, 0, 0.3998], ["Pd", "2a", 0, 0, 0], ["Pd", "4e", 0, 0, 0.1956]], "relaxed_in": "r²SCAN", "starting_structure": "a calculated one from the Alexandria database"}, "ground_state": {"method": "r²SCAN", "program": "dft", "energy_above_hull_meV_per_atom": 36, "magnetic_order": "antiferromagnetic"}, "notes_on_the_results": {"notes": ["The free electrons' plasma energy is 3.68 eV (4.1 across c and 2.7 along c). The plasmon is given for light polarised across c, where the crystal conducts best. With the transitions between bands, the lowest plasmon lies at 9.87 eV, where that polarisation's ε₁ rises through zero and ε₂, with the free electrons' part, is 1.5.", "For light polarised across c, the ε₂ of the transitions between bands is already over 1 at 0.3 eV, the lowest energy that is looked at, so no onset is given. A clear window, in which it stays under 1 just above the plasmon, is looked for only where the plasmon lies under 5 eV.", "At 633 nm, by axis, ε is −6.4 + 24i across c and −0.97 + 24i along c. Depending on the polarisation, the reflectance runs from 55 to 68%, a contrast of 13 points.", "The absorption of a small sphere of it in water has no strong, clear peak between 0.5 and 5 eV, but rises to 66 μm² per μm³ by 5 eV. The sphere's plasmon needs ε₁ near −3.5 and a small ε₂.", "From 1.95 eV to 2.64 eV, ε₁ is negative for one polarisation and positive for another. But to count as hyperbolic it has to be larger in size than ε₂ in both, and no such range is 0.05 eV wide. Within that stretch it comes nearest at 2.20 eV, where ε is −3.6 + 21i across c and −2.6 + 23i along c.", "The order of its spins splits polarisations that the structure makes alike, so its contrast between polarisations and any hyperbolic range may owe something to that order, and aren't given as values.", "The remaining notes are on the crystal's structure and ground state.", "In its magnetic order, a distortion strains the crystal by up to 0.8%, which is averaged out in the structure that is given."]}, "run_times": {"this_property": ["r²SCAN single point with independent-particle optics (10 atoms, 784 k-points, 95 empty bands, spin-polarised): 54 min on 16 vCPUs (AMD EPYC)."]}}